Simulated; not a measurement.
{"material": "amorphous Ge₄₁Te₅₉", "family": "selector and phase-change alloys", "design": {"base": "Te", "second": "Ge", "second_percent": 41, "third": null, "third_percent": 0, "fourth": null, "fourth_percent": 0}, "nominal_atomic_percent": {"Ge": 41.0, "Te": 59.0}, "method": "One cell of this glass, which learned potentials quenched from the melt and DFT then relaxed. One cell's values scatter about the glass's. The melts were cooled under a load, which was chosen to bring six trial glasses near their measured densities. So fast a quench leaves more disorder than a real glass has, and the composition may really crystallise or unmix. VASP then calculated the cells in r²SCAN+rVV10 at one k-point, without spin. A cell counts as relaxed if no force is over 0.15 eV/Å. A learned potential proposes how the ions follow a strain or a field, and directions in which it slides are pinned. That can leave one cell's modulus a fifth too high. The moduli are Voigt's averages, an upper bound. Neighbours are counted within 0.4 Å of the sum of their covalent radii but not across four-membered rings, and their means are over the atoms. The mean bond length averages each kind of bond's median. The formation energy is from the elements' crystals and molecules, whose runs had their own cutoff and k-meshes, with no correction. The electrons' responses are plain r²SCAN's. The spectrum is of independent electrons on a finer mesh, with the empty bands raised by HSE06's shift. Tauc's line is fitted where α is 100,000 to 400,000 per cm. The index is at 1550 nm, from that spectrum alone. The index leaves out the defects' absorption, below the Tauc gap or under 0.25 eV in r²SCAN. A nearly gapless cell's index can be a fifth from the others'.", "check_against_measurements": {"summary": "Against measurements on chalcogenide films and glasses, this method's mean error, and its root-mean-square error in a change, were: density 3% low and 4% (32 cases, and 1 with no value); Young's modulus 14% low and 20% (32 cases); index 7% high and 11% (18 cases); dielectric constant κ 4% high and 24% (8 cases, and 2 with no value); Tauc gap 22% low and 29% (27 cases). Over amorphous materials of all sorts, they were 1% high and 2% for 50 bond lengths, and 1% high and 13% for 53 coordination numbers. Between like materials the Tauc gap did no better than predicting no change. There were too few cases to judge dielectric constant κ. No formation energy or thermal conductivity was compared.", "properties": {"density": {"bar": "met", "least_change_taken_as_resolved": "10%"}, "Young's modulus": {"bar": "missed, with an error in a change of 20%, against a bar of 13% and 44% for predicting no change", "least_change_taken_as_resolved": "22%"}, "refractive index": {"bar": "missed, with an error in a change of 11%, against a bar of 3.5% and 22% for predicting no change", "least_change_taken_as_resolved": "13%"}, "mean bond length": {"bar": "missed, with an error in a change of 2.7% among films, against a bar of 2% and 22% for predicting no change", "least_change_taken_as_resolved": "4%"}, "mean coordination number": {"bar": "missed, with an error in a change of 13% (15% among films), against a bar of 10% and 69% for predicting no change", "least_change_taken_as_resolved": "17%"}}, "failed": {"Tauc gap, between like materials": "an error in a change of 29%, against a bar of 9% and 24% for predicting no change"}}, "atoms_in_the_cell": {"Ge": 41, "Te": 59}, "density_g_per_cm3": 5.53, "youngs_modulus_gpa": 27.387, "mean_coordination": 2.82, "mean_bond_length_angstrom": 2.704, "formation_energy_ev_per_atom": 0.055, "refractive_index": 4.851, "tauc_gap_ev": 0.386, "bulk_modulus_gpa": 21.323, "shear_modulus_gpa": 10.649, "electronic_dielectric_constant": 17.704, "hse06_gap_between_levels_at_gamma_ev": 0.638, "failures": [], "structure_from_the_learned_potential": {"cubic_cell_side_angstrom": 14.603, "positions_angstrom": {"Ge": [[11.005, 3.259, 10.698], [1.367, 11.583, 8.312], [6.724, 14.173, 6.992], [14.322, 5.415, 9.471], [2.447, 11.82, 0.398], [8.76, 6.108, 4.455], [0.745, 7.899, 14.59], [10.999, 8.649, 5.981], [7.967, 8.922, 11.983], [11.58, 7.517, 8.333], [7.355, 7.892, 8.733], [7.217, 9.104, 3.131], [4.206, 9.778, 10.802], [10.389, 12.744, 4.62], [3.309, 11.553, 2.922], [10.594, 1.936, 3.544], [4.133, 3.164, 7.838], [2.004, 7.825, 4.52], [7.155, 14.468, 3.4], [10.228, 5.671, 11.098], [9.825, 0.645, 14.133], [13.697, 10.131, 4.068], [11.655, 9.651, 12.233], [1.912, 4.421, 0.511], [7.217, 11.549, 0.446], [5.067, 5.795, 3.297], [1.147, 1.182, 7.436], [13.097, 3.121, 14.165], [5.441, 3.893, 14.218], [0.809, 10.456, 11.801], [8.888, 12.578, 10.958], [12.621, 13.122, 11.19], [13.416, 14.143, 5.57], [9.512, 1.391, 9.813], [2.882, 0.928, 13.816], [12.074, 3.618, 6.848], [2.663, 0.083, 5.902], [11.378, 0.584, 1.588], [9.359, 3.136, 0.135], [2.217, 5.817, 10.133], [5.482, 6.873, 6.995]], "Te": [[10.286, 0.558, 5.755], [4.6, 8.322, 4.835], [5.797, 10.206, 8.394], [8.009, 2.035, 7.682], [7.841, 0.486, 11.571], [13.324, 9.676, 14.579], [10.808, 12.208, 13.061], [3.757, 12.623, 7.038], [3.925, 6.01, 0.016], [14.35, 13.819, 8.279], [9.558, 8.276, 13.985], [11.686, 11.246, 6.338], [14.603, 12.49, 13.871], [2.227, 2.363, 9.459], [4.463, 1.902, 5.487], [13.407, 2.925, 9.649], [7.38, 6.658, 2.079], [12.723, 6.745, 11.115], [1.641, 5.224, 4.36], [10.812, 13.837, 9.099], [11.698, 4.207, 4.126], [9.261, 10.19, 1.504], [13.188, 10.737, 10.004], [7.744, 4.584, 13.242], [4.549, 13.991, 3.13], [1.984, 8.508, 9.754], [2.826, 9.565, 13.618], [12.04, 12.886, 2.599], [11.945, 8.096, 3.591], [13.494, 5.964, 7.001], [14.204, 2.288, 5.623], [13.796, 1.565, 1.515], [1.094, 13.675, 4.113], [4.382, 2.433, 12.346], [1.251, 9.116, 2.382], [3.096, 5.608, 7.492], [4.188, 13.32, 13.758], [6.261, 3.539, 9.329], [6.729, 11.219, 12.447], [6.165, 7.226, 11.228], [7.948, 12.005, 4.169], [11.322, 4.925, 0.089], [7.972, 12.021, 8.254], [0.578, 4.101, 12.915], [6.496, 4.859, 5.54], [11.879, 1.48, 12.521], [0.7, 0.401, 12.583], [0.597, 9.211, 6.176], [8.353, 8.578, 5.741], [0.108, 5.419, 2.086], [8.466, 3.312, 2.663], [2.575, 12.147, 10.667], [4.956, 14.262, 8.98], [7.448, 14.129, 0.733], [2.667, 2.123, 1.624], [9.617, 9.373, 10.03], [5.602, 2.779, 1.999], [5.216, 10.144, 1.431], [9.726, 5.551, 8.406]]}}, "structure_relaxed_by_dft": {"cubic_cell_side_angstrom": 14.667, "positions_angstrom": {"Ge": [[11.026, 3.171, 10.795], [1.668, 11.426, 8.026], [6.111, 14.119, 7.531], [14.474, 5.252, 9.668], [2.496, 11.875, 0.283], [8.702, 6.307, 4.598], [0.44, 8.013, 14.656], [10.997, 8.557, 5.956], [7.951, 8.9, 12.129], [11.885, 7.576, 8.313], [7.497, 7.851, 8.711], [6.887, 9.295, 3.119], [4.332, 9.633, 10.863], [10.414, 12.779, 4.645], [3.316, 11.448, 2.77], [10.605, 2.089, 3.815], [4.273, 3.003, 7.843], [1.868, 7.89, 4.493], [7.316, 0.007, 3.044], [10.359, 5.712, 11.081], [9.957, 1.298, 0.118], [13.453, 10.168, 3.985], [11.58, 9.729, 12.554], [1.824, 4.497, 0.55], [6.653, 11.711, 0.456], [4.981, 5.944, 3.446], [1.318, 0.898, 7.323], [13.14, 3.09, 14.292], [5.449, 4.155, 14.337], [0.93, 11.201, 11.792], [8.969, 12.305, 10.779], [12.646, 13.165, 11.212], [13.614, 14.236, 5.362], [9.622, 1.282, 9.755], [3.046, 1.02, 13.827], [12.237, 3.586, 7.04], [2.844, 14.575, 5.696], [11.515, 0.76, 1.947], [9.392, 3.675, 0.419], [2.39, 5.739, 10.238], [5.339, 6.846, 7.188]], "Te": [[10.375, 0.517, 5.892], [4.417, 8.374, 5.037], [5.756, 10.034, 8.403], [8.151, 2.009, 7.666], [7.893, 0.251, 11.52], [13.227, 9.919, 0.135], [10.806, 12.306, 13.037], [3.915, 12.406, 6.665], [3.784, 6.173, 0.091], [14.528, 13.556, 7.989], [9.522, 8.414, 14.211], [11.715, 11.198, 6.315], [0.057, 12.795, 13.819], [2.543, 1.798, 9.42], [4.575, 1.881, 5.454], [13.465, 2.753, 9.869], [7.313, 6.822, 2.199], [12.876, 6.694, 11.19], [1.669, 5.251, 4.312], [10.88, 13.721, 9.038], [11.862, 4.25, 4.328], [8.893, 10.439, 1.492], [13.494, 10.638, 10.329], [7.787, 4.907, 13.394], [4.778, 13.885, 2.829], [2.186, 8.34, 9.606], [2.423, 9.649, 13.361], [11.915, 12.923, 2.487], [11.72, 8.114, 3.465], [13.745, 5.886, 7.165], [14.425, 2.276, 5.737], [13.972, 1.441, 1.505], [1.177, 13.821, 3.82], [4.648, 2.55, 12.439], [1.133, 9.252, 2.348], [3.063, 5.343, 7.585], [4.242, 13.392, 13.65], [6.422, 3.677, 9.217], [6.743, 11.215, 12.443], [6.146, 7.182, 11.388], [7.927, 12.228, 4.091], [11.543, 5.134, 0.103], [7.747, 11.979, 8.093], [0.544, 4.059, 12.98], [6.481, 4.982, 5.621], [11.696, 1.369, 12.78], [0.814, 0.547, 12.56], [0.292, 9.222, 6.093], [8.319, 8.741, 5.892], [14.64, 5.421, 2.151], [8.476, 3.499, 2.906], [2.86, 12.245, 10.375], [5.479, 14.603, 10.157], [7.95, 14.331, 0.392], [2.755, 2.192, 1.619], [9.62, 9.274, 10.117], [5.583, 2.927, 1.999], [4.87, 9.736, 1.197], [9.993, 5.618, 8.369]]}}, "run_times": ["melt and quench on a learned NEP in LAMMPS, and an anneal on PET-MAD-S 1.6, 6 runs (100 atoms): 1,029 to 1,489 s each on 4 vCPUs (AMD EPYC).", "r²SCAN+rVV10 relaxation in VASP, 5 runs (100 atoms): 427 to 947 s each on 16 vCPUs (AMD EPYC).", "r²SCAN response to a field in VASP, 2 runs (100 atoms): 2,420 to 4,039 s each on 16 vCPUs (AMD EPYC, Intel Xeon).", "r²SCAN+rVV10 force constants in VASP, 2 runs (100 atoms): 514 to 825 s each on 16 vCPUs (AMD EPYC).", "r²SCAN+rVV10 elastic constants in VASP, 5 runs (100 atoms): 837 to 1,385 s each on 16 vCPUs (AMD EPYC, Intel Xeon).", "HSE06 levels in VASP, 3 runs (100 atoms): 156 to 191 s each on 16 vCPUs (AMD EPYC, Intel Xeon).", "r²SCAN optical spectrum in VASP, 3 runs (100 atoms): 464 to 550 s each on 16 vCPUs (AMD EPYC, Intel Xeon).", "r²SCAN response to a field in VASP, with no result: 56 s on 16 vCPUs (Intel Xeon)."]}